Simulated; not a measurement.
{"what": "The least recoil energy that knocks Ge off a surface, as in sputtering and in the ion step of plasma atomic layer etching", "surface": "bare Si₀.₅Ge₀.₅(100), with buckled dimers (p(2×2))", "kick": "It's given to the Ge atom, along the outward normal.", "series": "Other records change the material, its ending, the modifier, its coverage, the kicked atoms or the angle.", "method": "Born–Oppenheimer molecular dynamics in plane-wave PAW DFT, with r²SCAN in VASP, a cutoff of 400 eV and no dipole correction. It has a shifted 2×2 mesh, Gaussian smearing of 0.08 eV, whose free energy it follows, and the PAW files Ge, H and Si.", "search": "The kicked atoms are given one common velocity, and the rest start still, at 0 K. Velocity Verlet moves them on VASP's forces, with no thermostat and a time step that keeps each move under about 0.1 Å. As bonds stretch, the electrons are solved again from spin-polarised starts, and a lower state is taken. A trial near the threshold then goes back to about where that state became the lower. The energy that it still gains is added to the outward motion of the kicked atoms and their ligands. A trial ends once the leading atom has turned back, or has come clear, with whatever it carries, by 2.5 Å more than the covalent radii's sum and at least 4 Å, or by 0.8 Å less once it's over the whole slab and pulled by under 0.2 eV/Å. One that does neither in 1.6 ps or 700 steps, or that nears the slab's next image, counts as not leaving. One that is clear counts as leaving if it has energy to spare. That is its kinetic energy along the normal, less the binding that remains and the numerical drift of the total energy, of which a hot molecule, or one with atoms that weren't kicked, is charged only its rise's share. The binding comes from the slab and the fragment calculated apart, each neutral and as it stands. Kicks are tried until one that takes it off and one that doesn't lie within 6%. That assumes that a stronger kick never does less, which can fail where the atom runs into others or can take them with it. Where that seemed likely, a weaker kick was tried too.", "limits": "This is one site and one direction, and counts only the first flight. What leaves is taken to be neutral, and the electrons stay in their lowest state that was found. Their total spin is free to change, which a real flight may be too quick for, and would then cost more. There are no vibrations, which would spread the threshold, and no spin–orbit coupling, which would lower it for a heavy open-shell atom. It isn't the ion energy at which sputtering begins, since an ion passes on only part of its energy, and that has to be turned outwards.", "check_against_measurements": "Three thresholds in r²SCAN were checked against electron-beam damage. A threshold's largest part is the energy to free an atom, which was checked by 24 elements' cohesive energies, without zero-point or spin–orbit terms. In r²SCAN those are a mean of 0.36 eV (6%) off, and the differences between elements 0.51 eV (25%), of which 94% have the right sign. The three thresholds meet the marks that were set beforehand, and those differences miss theirs, of 20%. Neither check has a surface of this sort, so it's unchecked.", "slab": "Ge₂₈H₁₆Si₂₈, over 122 Å². The slab was cut from the bulk crystal, with 7 atomic layers and an H-capped back. The lowest 2 layers and their H are held. The alloy is one random arrangement, with each layer half Ge and every dimer Si–Ge, whereas Ge gathers at a real face. Its lattice is r²SCAN+rVV10's, from our DFT code. Its free atoms were relaxed in r²SCAN in VASP, to a largest force of 0.04 eV/Å.", "threshold_in_r²SCAN": {"eV": 8.02, "between_eV": [8.018, 8.459], "found": "where the spare energy vanishes, by interpolation", "the_Ge_leaves_just_above_it_as": "Ge", "ratio_to_the_frozen_removal_energy": 1.38, "note": "After a kick of 8.018 eV, Ge comes clear, but too slowly along the normal to get away. It then still has 0.6 eV of sideways motion, and wasn't followed further, so it might bounce off, and a kick under this threshold remove it in the end."}, "the_kicked_atoms": {"about": "In r²SCAN, before the kick. Bonds are judged by distance, up to 1.25 times the covalent radii's sum, but none is counted between a compound's cations, and only one for an H on a non-metal. Bader's charges scatter by about 0.1 e between like atoms, and divide a bond between the host's own atoms unreliably.", "kicked_mass_Da": 72.6, "depth_of_the_Ge_under_the_highest_atom_Å": 0.05, "bonds_to_the_rest_Å": {"Ge–Si": [2.45, 2.47, 2.5]}, "Bader_charges_e": {"the_kicked_Ge": -0.05, "mean_of_the_atoms_that_hold_it": {"Si": 0.18}}, "the_slab's_gap_on_these_k_points_eV": 0.58}, "frozen_removal_energy": {"about": "The energy to take the kicked atoms far away with every atom frozen, theirs and the slab's, as single points on the r²SCAN structure. The slab and the free atoms are each neutral, and each the lowest that a few starting spins led to. The other methods start from r²SCAN's electronic states, and only rVV10 has long-range dispersion. Nothing relaxes, so it's more than a desorption energy.", "eV": {"r²SCAN": 5.83, "r²SCAN+rVV10": 5.97, "PBEsol": 5.92, "RPBE": 5.14, "HSE06": 5.92}, "the_methods": "agree that it costs energy", "spread_eV": 0.83, "spread_%_of_r²SCAN's": 14.3, "moments_in_r²SCAN_μB": {"free Ge": 2, "the slab that is left": 1.01}, "note": "A level of the slab's is partly filled, by the smearing or at only some k-points, so its moment isn't an isolated vacancy's."}, "trials_in_r²SCAN": [{"kick_eV": 8.018, "outcome": "Ge comes clear, but would fall back", "after_fs": 225, "steps_calculated": 71, "highest_rise_Å": 4.3, "kinetic_energy_along_the_normal_eV": 0.1, "binding_that_remains_eV": 0.11, "spare_eV": -0.01, "gained_by_changes_of_spin_state_eV": 0.04, "drift_of_the_total_energy_%_of_the_kick": 0.0}, {"kick_eV": 8.459, "outcome": "Ge leaves", "after_fs": 180, "steps_calculated": 63, "highest_rise_Å": 4.53, "kinetic_energy_along_the_normal_eV": 0.76, "binding_that_remains_eV": 0.11, "spare_eV": 0.64, "gained_by_changes_of_spin_state_eV": 0.01, "drift_of_the_total_energy_%_of_the_kick": 0.1}], "the_slowest_flight_that_left": {"about": "In r²SCAN, after the kick of 8.459 eV. The rise, the kinetic energy and the pull are along the normal, for the centre of mass of the kicked atoms with any ligands that hung on them, less any that have broken away. Their moment is that within the PAW spheres, which hold only part of it.", "columns": ["fs", "rise_Å", "kinetic_energy_eV", "the_cell's_potential_energy_eV", "pull_back_eV_per_Å", "moment_μB"], "rows": [[10.69, 0.5, 7.8, 0.64, 2.44, 0.0], [23.09, 1.04, 6.18, 2.12, 3.39, 0.0], [37.33, 1.57, 4.4, 3.61, 3.17, 0.0], [51.22, 2.01, 3.28, 4.56, 2.12, 0.44], [70.45, 2.53, 2.4, 5.3, 1.36, 0.54], [92.23, 3.04, 1.79, 5.74, 1.06, 0.62], [115.92, 3.52, 1.31, 6.18, 0.93, 0.66], [147.72, 4.06, 0.91, 6.39, 0.5, 0.72], [179.51, 4.53, 0.76, 6.66, 0.2, 0.74]], "hardest_pull_eV_per_Å": 3.41, "at_a_rise_of_Å": 1.12, "as_Ge_comes_clear": {"angle_from_the_normal_deg": 38, "kinetic_energy_of_its_sideways_motion_eV": 0.46, "kinetic_energy_of_the_slab_eV": 0.59, "largest_move_of_an_atom_of_the_slab_Å": 1.13}}, "least_energy_of_a_particle_that_could_give_the_kick": {"about": "By the kinematics of one elastic head-on collision, from the r²SCAN threshold. They hold only for one direct hit from behind the atom, as by an electron that has crossed a thin foil, and aren't thresholds for a plasma's ions.", "an_ion_eV": {"He": 40.5, "Ne": 11.8, "Ar": 8.76, "Kr": 8.06, "Xe": 8.75}, "an_electron_keV": 219.0}, "tests_of_the_method": {"The frozen removal energy in r²SCAN on a Γ-centred 3×3 mesh": {"eV": 5.84, "difference_eV": 0.01, "difference_%": 0.2}}, "structure": {"about": "In Å, with atoms counted from 0.", "cell": [[11.067, 0.0, 0.0], [0.0, 11.067, 0.0], [0.0, 0.0, 23.5]], "symbols": ["Si", "Si", "Ge", "Si", "Ge", "Si", "Ge", "Ge", "Ge", "Si", "Ge", "Si", "Si", "Si", "Ge", "Ge", "Si", "Ge", "Ge", "Si", "Ge", "Si", "Si", "Ge", "Si", "Ge", "Si", "Ge", "Si", "Ge", "Ge", "Si", "Ge", "Si", "Si", "Ge", "Si", "Ge", "Ge", "Si", "Ge", "Si", "Si", "Ge", "Ge", "Ge", "Si", "Si", "Si", "Ge", "Si", "Ge", "Si", "Ge", "Si", "Ge", "H", "H", "H", "H", "H", "H", "H", "H", "H", "H", "H", "H", "H", "H", "H", "H"], "positions": [[8.3, 5.533, 2.959], [0.0, 8.3, 2.959], [8.3, 0.0, 2.959], [0.0, 2.767, 2.959], [2.767, 5.533, 2.959], [5.533, 8.3, 2.959], [2.767, 0.0, 2.959], [5.533, 2.767, 2.959], [9.683, 4.15, 4.343], [1.383, 6.917, 4.343], [9.683, 9.683, 4.343], [1.383, 1.383, 4.343], [4.15, 4.15, 4.343], [6.917, 6.917, 4.343], [4.15, 9.683, 4.343], [6.917, 1.383, 4.343], [0.046, 5.525, 5.701], [2.772, 8.252, 5.74], [0.008, 0.031, 5.764], [2.709, 2.831, 5.668], [5.546, 5.516, 5.723], [8.239, 8.325, 5.682], [5.539, 11.062, 5.717], [8.35, 2.715, 5.787], [1.349, 4.144, 7.134], [4.185, 6.901, 7.229], [1.42, 9.68, 7.05], [4.092, 1.407, 6.981], [6.957, 4.139, 7.059], [9.64, 6.915, 6.971], [6.889, 9.685, 7.175], [9.735, 1.38, 7.242], [2.728, 5.491, 8.624], [5.54, 8.308, 8.645], [2.763, 11.052, 8.359], [5.539, 2.772, 8.406], [8.274, 5.542, 8.354], [11.055, 8.318, 8.389], [8.348, 11.049, 8.654], [0.043, 2.764, 8.575], [4.063, 3.987, 10.046], [7.016, 6.879, 9.853], [4.064, 9.745, 9.845], [6.992, 1.523, 10.035], [9.617, 4.204, 9.869], [1.455, 7.081, 10.019], [9.643, 9.507, 9.99], [1.479, 1.324, 9.836], [6.188, 4.841, 10.642], [8.656, 7.818, 11.494], [4.861, 0.705, 10.642], [7.906, 3.323, 11.544], [10.392, 6.308, 10.661], [2.402, 8.883, 11.497], [0.643, 10.357, 10.606], [3.112, 2.185, 11.531], [7.483, 4.721, 2.046], [9.133, 6.326, 2.044], [0.831, 9.102, 2.049], [10.237, 7.505, 2.044], [7.467, 10.225, 2.018], [9.121, 0.841, 2.006], [10.257, 1.954, 2.036], [0.807, 3.582, 2.037], [3.584, 6.371, 2.0], [1.93, 4.685, 2.029], [6.342, 9.119, 2.042], [4.724, 7.488, 2.036], [1.928, 10.234, 2.017], [3.598, 0.842, 2.015], [6.372, 3.599, 2.017], [4.704, 1.916, 2.021]], "held_atoms": [0, 1, 2, 3, 4, 5, 6, 7, 8, 9, 10, 11, 12, 13, 14, 15, 56, 57, 58, 59, 60, 61, 62, 63, 64, 65, 66, 67, 68, 69, 70, 71], "kicked_atoms": [49], "direction_of_the_kick": [0, 0, 1], "moves_of_over_0.2_Å_by_the_end_of_the_trial_at_8.459_eV": {"Si 31": [-0.01, 0.04, 0.22], "Ge 32": [-0.15, 0.06, 0.23], "Ge 38": [0.02, -0.11, 0.2], "Si 39": [-0.08, 0.18, 0.27], "Ge 44": [0.05, 0.51, 0.46], "Ge 45": [-0.48, -0.16, 0.33], "Si 46": [0.1, -0.18, 0.3], "Si 48": [0.1, 0.06, 0.2], "Ge 49": [0.97, -0.78, 4.53], "Si 52": [-0.49, 0.62, 0.8]}}, "run_times": ["r²SCAN relaxation in VASP (72 atoms): 270 s on 32 vCPUs (AMD EPYC).", "single point in VASP (r²SCAN), 6 runs (71 to 72 atoms): 48 to 496 s each on 32 vCPUs (AMD EPYC, Intel Xeon).", "single points of a free atom or molecule in VASP, in several spin states (r²SCAN) (1 atoms): 32 s on 16 vCPUs (AMD EPYC).", "a leg of a r²SCAN trajectory in VASP, 4 runs (72 atoms): 3,683 to 5,299 s each on 32 vCPUs (AMD EPYC, Intel Xeon).", "single points in VASP (r²SCAN, r²SCAN+rVV10, PBEsol, RPBE), 2 runs (71 to 72 atoms): 174 to 325 s each on 32 vCPUs (AMD EPYC).", "single points of a free atom or molecule in VASP, in several spin states (r²SCAN, r²SCAN+rVV10, PBEsol, RPBE) (1 atoms): 58 s on 16 vCPUs (Intel Xeon).", "r²SCAN single point in VASP, with Bader's charges by critic2 (72 atoms): 80 s on 32 vCPUs (AMD EPYC).", "single points in VASP (r²SCAN, HSE06), 2 runs (71 to 72 atoms): 819 to 1,312 s each on 32 vCPUs (AMD EPYC).", "single points of a free atom or molecule in VASP, in several spin states (r²SCAN, HSE06) (1 atoms): 72 s on 16 vCPUs (AMD EPYC)."]}